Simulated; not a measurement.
{"formula": "BaS2O7", "space_group": "P-1", "property": "lattice thermal conductivity", "of": {"temperature_K": 600}, "method": {"name": "the phonons' Boltzmann equation by relaxation times, with three-phonon and isotope scattering, and wave-like tunnelling between branches, on forces from r²SCAN", "program": "The DFT code and phono3py 4.13, with our own scripts for the force constants", "known_error": "In our tests near 300 K, some in PBEsol, crystals that were too anharmonic for this method or had imaginary modes came out at 0.3 to 4 times the measured value."}, "notes": ["The crystal is taken as perfectly ordered, and any mixing of its elements on one kind of site, as in a solid solution, would usually lower the conductivity, and greatly if their masses differ widely.", "An element's sites are numbered in the order in which the structure lists them.", "Wavevectors q are in the reciprocal axes of the conventional cell.", "The remaining notes are on the crystal's structure and ground state.", "The gap in r²SCAN is typically 20 to 30% too narrow, by our tests."], "caution": "Some of these results are doubtful; see the notes after them.", "values": {"conductivity_W_per_m_K": null}, "structure": {"cell": {"a": 5.202, "b": 8.038, "c": 10.257, "alpha": 99.65, "beta": 103.44, "gamma": 108.95}, "sites": [["Ba", "1a", 0, 0, 0], ["Ba", "1h", 0.5, 0.5, 0.5], ["S", "2i", -0.007, 0.6942, 0.2783], ["S", "2i", 0.1703, 0.6917, 0.7803], ["O", "2i", 0.0018, 0.8039, 0.18], ["O", "2i", 0.195, 0.2939, 0.6408], ["O", "2i", -0.1075, 0.7036, 0.7744], ["O", "2i", 0.1736, 0.5161, 0.8345], ["O", "2i", 0.2658, 0.6976, 0.3536], ["O", "2i", 0.2116, 0.6646, 0.6448], ["O", "2i", 0.3993, 0.8399, 0.8903]], "relaxed_in": "r²SCAN", "starting_structure": "a guess, made by putting other elements into another crystal's structure, and relaxing or resizing it with learned potentials"}, "ground_state": {"method": "r²SCAN", "program": "dft", "energy_above_hull_meV_per_atom": 14, "magnetic_order": "none"}, "notes_on_the_results": {"notes": ["The conductivity isn't settled, since the fitted force constants give imaginary phonons, among them one of 17i cm⁻¹ at q = (1/2, 1/2, 0) (in the Brillouin zone of P-1), with 53% of its kinetic energy on Ba (31% on Ba2 and 22% on Ba1) and 39% on O, so the crystal may be unstable at 0 K in this method, though the error from the fit or the k-points can be as large in a soft mode.", "With the imaginary modes simply left out, phono3py gives 0.57 W/(m K) at 600 K, as a mean over directions, with principal values from 0.49 to 0.64. That is by relaxation times and tunnelling, and without four-phonon scattering. It may be far off, and counts as no value. In our test in DFT, five real crystals with modes of up to 110i cm⁻¹ came out at 0.3 to 1.9 times their measured conductivities.", "Its harmonic spectrum, by frozen waves, leaves it unsettled whether any mode is imaginary. The lowest came out at 10i cm⁻¹ at q = (1/2, 0, 1/2).", "The remaining notes are on the crystal's structure and ground state.", "The crystal's relaxation moved far from the starting structure."]}, "run_times": {"this_property": ["Drawing of randomly displaced supercells: 3 s on 4 vCPUs (AMD EPYC).", "r²SCAN single point, 140 runs: from 7 s (60 atoms, 4 k-points) to 25 s (100 atoms, 6 k-points) on 16 vCPUs (AMD EPYC), summing to 29 min.", "r²SCAN single point, 6 runs: from 18 s (60 atoms, 2 k-points) to 25 s (100 atoms, 1 k-point) on 4 vCPUs (AMD EPYC), summing to 2.2 min.", "r²SCAN DFPT permittivity and Born charges with their ground state (20 atoms, 30 k-points, further k-points of its own for the field's response): 22 s on 16 vCPUs (AMD EPYC).", "phono3py, harmonic phonons, after a fit of force constants to given forces (20 atoms, 315 q-points): 8.7 min on 16 vCPUs (AMD EPYC).", "phono3py, phonon Boltzmann transport by relaxation times with three-phonon scattering, after a fit of force constants to given forces (20 atoms, 315 q-points): 12 min on 16 vCPUs (AMD EPYC).", "Together these used 14 vCPU-hours."]}}